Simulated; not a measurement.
{"formula": "LiCuP3O9", "space_group": "P-1", "property": "magnetic ordering temperature, exchange couplings and magnons", "method": {"name": "r²SCAN+U (U = 3 eV on Cu) fit to collinear orders' energies, with a classical Monte Carlo", "program": "The DFT code and UppASD 6.0.2", "known_error": "Our tests had too few crystals with such spins to give its error."}, "notes": ["These values belong to the calculated collinear order, which may well not be the real one, and another order would have others.", "The couplings are from the energies of collinear orders, with the relaxed crystal held. 17 runs were made, in cells of up to 112 atoms. The k-meshes have 8 to 27 points.", "Without a U, this fit gave KCuF₃ five times its measured temperature, so with spins on Cu its temperatures may be far too high.", "The model leaves out anisotropy, which can hold a collinear order against a small gain.", "The Curie–Weiss temperature is much rougher than an ordering temperature, and can have the wrong sign where couplings compete.", "A coupling's neighbours are the number of such pairs that an atom of its first site has, on average.", "With the same couplings, quantum spins S would have mean-field and Curie–Weiss temperatures (S + 1)/S times as large as these classical ones.", "With a U the couplings and magnons may still be too strong. Classical spins order too low, which can hide that in the temperature.", "An element's sites are numbered as they come in the structure.", "The remaining notes are on the crystal's structure and ground state.", "A real form can lie above another if it is made at high pressure or temperature. DFT can also misrank two forms, as r²SCAN puts rutile above anatase, and hcp Co above bcc.", "In our tests on ten oxides and oxychlorides of divalent Cu, the gap in r²SCAN with a U missed measured ones by 0.4 eV on average, and was from 1.0 too narrow to 0.4 too wide.", "r²SCAN+U can choose the wrong magnetic order, or give one to a crystal that really has none."], "caution": "Some of these results are doubtful; see the notes after them.", "values": {"curie_temperature_K": null, "mean_field_temperature_K": null, "curie_weiss_temperature_K": 0.58, "model_keeps_the_order": false, "magnon_bandwidth_meV": null, "mean_spins_with_what_they_induce_μB": {"Cu1": 1.0, "Cu2": 1.0}, "chief_couplings": [{"pair": "Cu1–Cu2", "distance_Å": 3.48, "neighbours": 1, "J_meV": 0.09}, {"pair": "Cu1–Cu2", "distance_Å": 4.89, "neighbours": 1, "J_meV": -0.01}, {"pair": "Cu1–Cu1", "distance_Å": 4.98, "neighbours": 1, "J_meV": 0.38}, {"pair": "Cu1–Cu1", "distance_Å": 5.17, "neighbours": 1, "J_meV": -0.23}, {"pair": "Cu2–Cu2", "distance_Å": 5.08, "neighbours": 1, "J_meV": 0.04}, {"pair": "Cu2–Cu2", "distance_Å": 6.63, "neighbours": 1, "J_meV": -0.05}]}, "structure": {"cell": {"a": 9.385, "b": 9.445, "c": 9.493, "alpha": 106.59, "beta": 106.33, "gamma": 111.8}, "sites": [["Li", "2i", 0.1398, 0.3393, 0.1824], ["Li", "2i", 0.1522, 0.5679, 1.0019], ["Cu", "2i", 0.2416, 0.7312, 0.7834], ["Cu", "2i", 0.3987, 0.2072, 0.2846], ["P", "2i", 0.017, 0.6466, 0.3992], ["P", "2i", 0.0777, 0.835, 0.2045], ["P", "2i", 0.1842, 0.0697, 0.9103], ["P", "2i", 0.3123, 0.4164, 0.5769], ["P", "2i", 0.4522, 0.7153, 0.3451], ["P", "2i", 0.4912, 0.104, 0.8526], ["O", "2i", 0.0062, 0.6747, 0.0554], ["O", "2i", 0.0579, 0.5167, 0.7511], ["O", "2i", 0.0658, 0.1129, 0.7928], ["O", "2i", 0.1115, 0.8007, 0.3633], ["O", "2i", 0.1089, 0.8841, 0.8569], ["O", "2i", 0.1317, 0.3226, 0.5777], ["O", "2i", 0.1381, 0.67, 0.5532], ["O", "2i", 0.2364, 0.9819, 0.2404], ["O", "2i", 0.2346, 0.186, 0.0832], ["O", "2i", 0.2887, 0.5748, 0.2058], ["O", "2i", 0.2909, 0.3722, 0.4062], ["O", "2i", 0.3448, 0.1412, 0.8717], ["O", "2i", 0.342, 0.7569, 0.007], ["O", "2i", 0.3938, 0.3199, 0.6538], ["O", "2i", 0.4056, 0.5988, 0.7], ["O", "2i", 0.4585, 0.7704, 0.5104], ["O", "2i", 0.4488, 0.9267, 0.8256], ["O", "2i", 0.4877, 0.121, 0.6912]], "relaxed_in": "r²SCAN+U (U = 3 eV on Cu)", "starting_structure": "a measured one from the Crystallography Open Database"}, "ground_state": {"method": "r²SCAN+U", "program": "dft", "energy_above_hull_meV_per_atom": 11, "magnetic_order": "ferromagnetic", "kind_of_order_is_decided_in_this_method": false}, "notes_on_the_results": {"notes": ["They are fitted to E = −Σ J e·e over pairs of unit vectors, so a positive J favours parallel spins. There are 8 couplings, out to 6.8 Å, which take in those of longer bonds. Of the couplings, 2 are too small to tell from none, and taken as none. The fit has no separate term for 2 bonds within that reach, the shortest at 6.71 Å, so their couplings are either missing or taken in by others. The fit misses the energies by 0.01 meV per spin, where those energies span 0.40 meV per spin. One of the orders lies 0.15 meV per spin below the calculated order.", "All of one atom's couplings add up to: Cu1 +0.23, Cu2 +0.07 meV.", "Cooled in UppASD, the model ends in a spiral or canted state, 0.14 meV per spin below this order. That gain is 65.8% of the cooled state's energy. In that state the Cu1–Cu1 pairs at 5.17 Å that are parallel in this order have a mean cosine of −1.00, and the Cu2–Cu2 pairs at 6.63 Å that are parallel in this order have a mean cosine of −1.00.", "In a classical Monte Carlo (UppASD) the cooled state orders at 0.46 K, against 2.4 K in mean field. Since that state isn't the collinear order that was calculated, neither of its temperatures is given as a value. In one direction its order has next to no stiffness, since its layers or chains are hardly coupled or since couplings cancel, and a lone layer or chain of such spins never quite orders. So the Monte Carlo's figure is only an estimate: the temperature at which the order spreads across the finite sample that was simulated, or across one of its layers. Whether and where the real crystal orders would depend on its anisotropy and on quantum fluctuations, which are left out.", "The remaining notes are on the crystal's structure and ground state.", "The crystal lies 11 meV per atom above another structure of this formula, a measured one (COD 2107407) in space group P2_12_12_1.", "The magnetic order is undecided, since the lowest states are too close to rank with confidence.", "The gap depends on the order: in r²SCAN+U and on the same k-points, another state, with opposed spins and no net moment, has a gap that is 0.08 eV wider."]}, "run_times": {"this_property": ["r²SCAN+U single point, 17 runs (spin-polarised): from 19 s to 1.8 min (both of those: 112 atoms, 8 k-points) on 16 vCPUs, summing to 16 min.", "UppASD, classical Heisenberg Monte Carlo temperature scan with the model's ground state (4 spins and 8 couplings per cell, supercells of some thousands of spins): 74 s on 16 vCPUs (AMD EPYC).", "Together these used 4.5 vCPU-hours."]}}